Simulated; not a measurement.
{"formula": "MnNi", "space_group": "Pm-3m", "property": "core-level shift in X-ray photoemission", "of": {"line": "Ni 2p", "reference": "NiAl, in space group 221"}, "method": {"name": "r²SCAN without spin–orbit coupling, with a core electron lifted to the Fermi level on one atom in a supercell of 32 atoms, and the valence electrons relaxed (ΔSCF). Our own script subtracts the reference crystal's result", "program": "VASP 6.6.1", "known_error": "Our only tests on magnets were ten lines of Fe, Co, Ni, NiO, Co₃Sn₂S₂, CuBi₂O₄ and VN (to which r²SCAN gives moments), of which divalent Cu's lay 1.5 eV below the measured one, and the others from 0.7 below to 0.4 above, while in ionic oxides without moments most lines were about 1 eV too high."}, "notes": ["A positive shift is a higher binding energy than the reference's. The initial-state part is from the level's depth in the ground state, and the screening part is positive where the hole is screened less well than in the reference. Satellites, vibrations and surfaces are left out.", "The level's depth is from the crystal's own cell, and the screening part from two runs of the supercell with the same settings, with the hole and without. There the hole's atom is a species of its own, and the others may have softer PAW files.", "The reference was calculated at its measured structure.", "The remaining notes are on the crystal's structure and ground state.", "r²SCAN can give a metal moments that are too large, or that the real one lacks, and can choose the wrong order.", "r²SCAN's large moments on Mn made several metals' volumes over 5% too large in our tests."], "caution": "Some of these results are doubtful; see the notes after them.", "values": {"binding_energy_from_the_fermi_level_eV": 852.62, "binding_energy_shift_eV": -0.18, "initial_state_part_eV": 0.77, "screening_part_eV": -0.95, "counted_from": "the Fermi level", "reference_counted_from": "the Fermi level"}, "structure": {"cell": {"a": 2.921}, "sites": [["Mn", "1a", 0, 0, 0], ["Ni", "1b", 0.5, 0.5, 0.5]], "relaxed_in": "r²SCAN", "starting_structure": "a calculated one from the Materials Project"}, "ground_state": {"method": "r²SCAN", "program": "our DFT code", "energy_above_hull_meV_per_atom": 0, "magnetic_order": "ferromagnetic"}, "notes_on_the_results": {"notes": ["The spins were started in the crystal's ferromagnetic order. The reference, NiAl, is calculated with no moments allowed, so any shift includes what the moments themselves do. The calculated moment on Ni, if it is real, would split the line into a multiplet. That is left out, since the level is averaged over both spins, so a spectrum's tallest peak may lie elsewhere. The hole changes its atom's valence moment from 1.0 to 0.1 μB. A real line then has satellites, and this is the energy of its best screened part."]}, "run_times": {"this_property": ["VASP, r²SCAN ground state with its core levels, 2 runs (2 atoms, 8,788 k-points): 33 s and 43 s (spin-polarised) on 16 vCPUs (Intel Xeon).", "VASP, r²SCAN ΔSCF core-level binding energy from a ground state and a core-hole run, 2 runs (32 atoms, 4×4×4 k-mesh): 3.7 min and 16 min (spin-polarised) on 16 vCPUs (AMD EPYC).", "Together these used 5.6 vCPU-hours.", "Its runs, timed or not, include those on its reference."]}}